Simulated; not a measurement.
{"title": "Diffusion of Rh through Ta₂C, by Ta vacancies", "series": ["Guests in Ta₂C, on the Ta site", "Rh in conducting carbides, on a metal's site"], "method": "Plane-wave PAW DFT in our DFT code, in a neutral periodic cell of the ideal crystal, of fixed size, at 0 K, with no zero-point energy or spin–orbit coupling. The learned potential PET-OMat-S 1.0 proposed starting structures, and gives none of the values. r²SCAN relaxed them with quicker settings: a 2×2×2 k-mesh, a smearing of 0.2 eV, coarser grids, larger cores for a host's late metals, and plane waves that fade out around 390 eV. r²SCAN's energies are single points at those structures, on a 6×6×6 mesh (interpolated from a coarser one) with that cutoff at 450 eV and a search for lower electronic and magnetic states, and are extrapolated from a smearing of 0.1 eV to none. PBEsol, RPBE and optB86b-vdW gave single points on the coarse mesh, with spin only where r²SCAN has moments and with those structures stretched to each one's own lattice, and take r²SCAN's correction for the mesh. Tantalum has 13 valence electrons.", "search": "The potential found 25 forms and tried 110 paths between them. r²SCAN then made 15 relaxations, screened the saddles that could matter by single points, and made 6 climbing-image elastic bands, from bent starts. No saddle's vibrations were calculated. The search allows one vacancy, within 5.5 Å of the guest, and at most one host atom on a wrong site, so it leaves out clusters of vacancies. This is diffusion through the perfect lattice, while in a real film grain boundaries are often much faster.", "definitions": "The migration barrier is the highest saddle of the lowest path found on which the guest can travel without end, over the defect's lowest form. The pair has to travel as a whole, so the vacancy must also get round the guest, or leave it and come back. A binding energy is positive where the two attract. The activation energies are the highest saddle over the lone guest on its site, with and without the cost of making the vacancy, and hold at low temperature while few guests are paired. But where a vacancy costs less than the binding energy, most guests on these sites are paired in equilibrium, so the one with equilibrium vacancies counts from the pair, and equals the migration barrier. Clusters aren't allowed for. A guest that prefers another sort of site has to pay that difference too. A removed host atom goes to a reservoir at either of two limits. Each is where the host meets that pure element (body-centred cubic Ta; diamond) or, if that comes first, where the other element's vacancies cost nothing. Each method has its own limits, which are named as in r²SCAN. These are outer bounds, which ignore antisites, the host's other compounds and any that the guest would form. A relaxation volume is by how much the defect would swell the crystal at a fixed shape (which the bulk modulus also assumes), and directions are on the conventional cell's three axes.", "known_errors": "Against measurements, the main method's activation energies with equilibrium vacancies, taken at a pure element's chemical potential or midway between the two and not at these records' narrower limits, were 51% off on average (2.25 eV, and at worst 101% too high, for Mo in MoSi₂) for 10 cases in TiC, ZrC, NbC, NiAl, MoSi₂, TiSi₂, CoSi₂ and TiN, and 9 were too high. That misses our mark for the values. The other functionals erred alike. The cell's size and the search's limits explain a part. The rest, which wasn't tested, is probably that real samples are off stoichiometry, and diffuse by clusters of defects or along boundaries. So diffusion in a real film may be many decades faster. The barrier wasn't checked apart from the other terms. In tests, a final mesh 1.6 times as dense moved 9 barriers by 0.01 eV on average (0.4% of their size, and 0.03 eV at most), and 21 vacancies' formation energies by 0.03 eV on average (1.4% of their size, and 0.13 eV at most). Cells of twice the size moved 14 barriers by 0.09 eV on average (3.0% of their size, and 0.39 eV at most), and 12 vacancies' formation energies by 0.07 eV on average (2.3% of their size, and 0.29 eV at most). VASP in our DFT code's place moved 7 barriers by 0.01 eV on average (0.3% of their size, and 0.02 eV at most), and 4 vacancies' formation energies by 0.01 eV on average (0.3% of their size, and 0.02 eV at most). The search can miss a lower path or form. Of 53 routes that a test searched again, twice as hard and with other potentials, 4 ended with a saddle or a resting form over 0.1 eV lower, and 2 with one that much higher, by up to 23% of the barrier. Binding energies are less sure in proportion. The denser mesh moved 7 of them by 0.03 eV on average (9% of their size, and 0.06 eV at most), and the larger cells moved 10 by 0.04 eV (10%, and 0.14 eV at most).", "host": {"name": "Ta₂C", "structure": "anti-CdI₂ type", "space_group": "P-3m1 (164)", "r²SCAN lattice constants, Å": [3.11, 3.11, 4.942], "r²SCAN bulk modulus, GPa": 270, "supercell": "108 sites, at least 11.85 Å from their images", "formation energy, eV per atom": {"r²SCAN": -0.73, "PBEsol": -0.67, "RPBE": -0.66, "optB86b-vdW": -0.66}, "r²SCAN mean Bader charges, e": {"Ta": 1.0, "C": -2.01}, "r²SCAN chemical potentials, in eV from the pure elements'": {"Ta-rich": {"Ta": 0.0, "C": -2.19}, "C-rich": {"Ta": -1.1, "C": 0.0}}}, "values": {"migration barrier, eV": {"r²SCAN": 3.24, "PBEsol": 3.23, "RPBE": 3.15, "optB86b-vdW": 3.08}, "vacancy's formation energy, eV": {"against pure Ta": {"r²SCAN": 5.46, "PBEsol": 5.68, "RPBE": 5.16, "optB86b-vdW": 5.49}, "Ta-rich": {"r²SCAN": 5.46, "PBEsol": 5.68, "RPBE": 5.16, "optB86b-vdW": 5.49}, "C-rich": {"r²SCAN": 4.36, "PBEsol": 4.68, "RPBE": 4.17, "optB86b-vdW": 4.5}}, "activation energy with equilibrium vacancies, eV": {"Ta-rich": {"r²SCAN": 8.02, "PBEsol": 8.36, "RPBE": 7.7, "optB86b-vdW": 8.01}, "C-rich": {"r²SCAN": 6.93, "PBEsol": 7.36, "RPBE": 6.7, "optB86b-vdW": 7.02}}, "binding energy of the lowest pair, eV": {"r²SCAN": 0.68, "PBEsol": 0.56, "RPBE": 0.62, "optB86b-vdW": 0.57}, "activation energy at a fixed concentration of vacancies, eV": {"r²SCAN": 2.57, "PBEsol": 2.67, "RPBE": 2.54, "optB86b-vdW": 2.52}, "r²SCAN binding energy of a pair 5.37 Å apart, partly with the quicker settings, eV": 0.01, "the path's highest hop that moves the guest": {"in which": "the guest moves 3.08 Å", "its top over the lowest pair, eV": {"r²SCAN": 3.07, "PBEsol": 3.15, "RPBE": 2.88, "optB86b-vdW": 3.0}}, "directions": "That barrier is for travel within the (0 0 1) plane or any equivalent. A vacancy that goes further than 5.5 Å from the guest wasn't tried, and might open more directions at that barrier.", "migration barrier in all three dimensions (an upper bound), eV": {"PBEsol": 5.53, "RPBE": 5.29, "optB86b-vdW": 5.47}}, "rates": {"about": "Each is log₁₀ of a rate in s⁻¹, as ν exp(−E/kT) with that functional's energy. ν is 3.1 THz, the frequency in a sine-shaped well of the limiting hop's r²SCAN height, length and mass. That leaves out the entropy and the number of equivalent hops, which can add two or more decades, and an error of 0.1 eV is 0.75 decades at 400 °C.", "one pair's passages over the highest saddle": {"100 °C": {"r²SCAN": -31.3, "PBEsol": -31.1, "RPBE": -30.1, "optB86b-vdW": -29.2}, "400 °C": {"r²SCAN": -11.8, "PBEsol": -11.7, "RPBE": -11.1, "optB86b-vdW": -10.6}, "800 °C": {"r²SCAN": -2.7, "PBEsol": -2.7, "RPBE": -2.3, "optB86b-vdW": -2.0}}}, "the lowest form, in r²SCAN": {"form": "The guest is on a site of Ta, 0.09 Å from its centre. Empty site: Ta (3.1 Å from the guest).", "guest's nearest atoms' distances, Å": {"C": [2.18, 2.2, 2.2]}, "guest's moment, μB": 0.0, "relaxation volume, Å³": -5.2, "atoms around the guest (x y z from it, Å)": "C -1.55 -0.90 1.23; C 1.62 -0.88 1.19; C 0.05 1.85 1.19; Ta -1.49 0.91 2.42; Ta 0.04 -1.75 2.42; Ta 1.57 0.91 2.41; Ta -3.04 0.02 -0.05; Ta -1.50 -2.64 -0.05; Ta -1.44 0.95 -2.50; Ta 0.10 -1.73 -2.50; Ta -1.48 2.70 -0.06; Ta 1.60 -2.63 -0.06; Ta 3.16 0.01 -0.07; Ta 1.58 2.73 -0.07"}, "the highest saddle, in r²SCAN": {"on a hop in which": "an atom of Ta moves 2.99 Å", "that atom's nearest atoms' distances, Å": {"Rh": [2.7], "Ta": [2.73, 2.76, 2.77, 3.33, 3.36, 3.41, 3.42], "C": [2.83, 2.84, 2.86, 2.97]}, "guest's nearest atoms' distances, Å": {"C": [2.21, 2.22, 2.23], "Ta": [2.7]}, "guest's moment, μB": 0.0, "relaxation volume, Å³": -6.0, "atoms around the guest (x y z from it, Å)": "C 0.02 1.83 1.25; C 1.59 -0.93 1.24; C -1.58 -0.94 1.28; Ta 2.33 0.50 -1.26; Ta 1.59 0.86 2.39; Ta -1.46 0.90 -2.47; Ta -1.50 0.88 2.47; Ta 0.08 -1.77 -2.46; Ta 0.02 -1.78 2.47; Ta -3.05 -0.02 -0.01; Ta -1.50 -2.66 -0.02; Ta 1.61 -2.61 -0.02; Ta -1.51 2.67 -0.02; Ta 1.53 2.77 0.01"}, "path": {"about": "Energies here are r²SCAN's with the quicker settings, over form A, which is the lowest with the final ones. These hops can be repeated without end, and each round advances the guest by 1.56 Å along [1 0 0] on average.", "forms": {"A": {"energy, eV": 0.0, "form": "The guest is on a site of Ta, 0.09 Å from its centre. Empty site: Ta (3.1 Å from the guest)."}, "B": {"energy, eV": 0.37, "form": "The guest is on a site of Ta, 0.03 Å from its centre. Empty site: Ta (3.1 Å from the guest)."}}, "hops": [{"from": "A", "to": "B", "in which": "an atom of Ta moves 2.99 Å", "top, eV": 3.25}, {"from": "B", "to": "B", "in which": "the guest moves 3.08 Å", "top, eV": 3.02}, {"from": "B", "to": "A", "in which": "an atom of Ta moves 2.99 Å", "top, eV": 3.25}, {"from": "A", "to": "A", "in which": "the guest moves 3.2 Å", "top, eV": 2.42}]}, "run_times": ["r²SCAN relaxation of the perfect supercell, in our DFT code (108 atoms): 64 s on 16 vCPUs (AMD EPYC).", "r²SCAN single points at the full cutoff, on the fine mesh with a search for lower electronic states, and on the coarse mesh, in our DFT code, 2 runs (107 to 108 atoms): 574 to 654 s each on 16 vCPUs (AMD EPYC).", "single points in PBEsol, RPBE, optB86b-vdW, in our DFT code, 2 runs (107 to 108 atoms): 95 to 129 s each on 8 vCPUs (AMD EPYC).", "relaxations of a reference crystal or molecule in each functional, in our DFT code, 8 runs (1 to 8 atoms): 5 to 25 s each on 8 vCPUs (AMD EPYC).", "a search for forms and paths with the learned potential PET-OMat-S 1.0, which only proposes structures (107 atoms): 954 s on 8 vCPUs (AMD EPYC).", "a stretch of the search for the lowest path, which is many r²SCAN relaxations and elastic bands, in our DFT code (107 atoms): 132 s on one H100.", "r²SCAN single points at the full cutoff, on the fine mesh with a search for lower electronic states, and on the coarse mesh, in our DFT code, 5 runs (107 to 108 atoms): 32 to 72 s each on one H100.", "single points in PBEsol, RPBE, optB86b-vdW, in our DFT code, 2 runs (107 to 108 atoms): 15 to 42 s each on one H100.", "a search for single sites' forms with the learned potential PET-OMat-S 1.0, which only proposes structures, 2 runs (107 to 108 atoms): 60 to 214 s each on 4 vCPUs (AMD EPYC, Intel Xeon).", "r²SCAN relaxations of one site, in our DFT code, 2 runs (107 to 108 atoms): 220 to 395 s each on 8 vCPUs (AMD EPYC, Intel Xeon Platinum 8488C)."]}